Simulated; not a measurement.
{"formula": "NaScS2", "space_group": "R-3m", "property": "Seebeck coefficient against doping and temperature", "of": {"carriers": "electrons"}, "method": {"name": "Boltzmann equation at a constant relaxation time, on HSE06's bands with spin–orbit coupling, as our own script fitted them to its levels and r²SCAN's", "program": "The DFT code and BoltzTraP2 26.3.1", "known_error": "In our only tests with gaps over 1 eV in r²SCAN, on three oxides and TiCoSb, whose gaps reach 2.2 eV, it fell short of all 14 measured coefficients, typically by a third."}, "notes": ["BoltzTraP2 interpolated the bands from 260 k-points that symmetry leaves distinct, and misses further points near the edges by about 1 meV.", "Each mass is that of one parabolic band with as many electrons and the same conductivity or Seebeck coefficient.", "The values without an axis are for grains of all orientations side by side.", "While one sign of carrier conducts, the coefficient depends on how the relaxation time changes with energy, and not on its length. The second set of values has scattering in proportion to the density of states, which in doped crystals missed measurements by more, nearly always falling short, and sometimes had the wrong sign.", "Doping only moves the Fermi level in the static crystal's bands, which is crude at 10²¹ per cm³. Phonon drag and polarons are left out, and whether the crystal can be so doped or so heated isn't calculated.", "The remaining notes are on the crystal's structure and ground state.", "The gap in r²SCAN is typically 20 to 30% too narrow, by our tests."], "caution": "Some of these results are doubtful; see the notes after them.", "values": {"net_doping_per_cm3": [1e+18, 1e+19, 1e+20, 1e+21], "seebeck_coefficient_microvolt_per_K": {"300 K": [-565, -368, -182, -54], "600 K": [-658, -460, -266, -104], "900 K": [-714, -516, -320, -144]}, "seebeck_coefficient_with_scattering_by_density_of_states_microvolt_per_K": {"300 K": [-513, -317, -138, -28], "600 K": [-604, -406, -214, -59], "900 K": [-656, -458, -263, -91]}, "seebeck_coefficient_by_axis_microvolt_per_K": {"a": {"300 K": [-566, -369, -183, -56], "600 K": [-661, -463, -269, -108], "900 K": [-720, -521, -326, -151]}, "c": {"300 K": [-561, -364, -177, -47], "600 K": [-647, -449, -254, -85], "900 K": [-692, -494, -298, -113]}}, "conductivity_over_relaxation_time_1e18_per_ohm_m_s": {"300 K": [0.043, 0.42, 4.2, 38], "600 K": [0.04, 0.4, 4.0, 36], "900 K": [0.038, 0.38, 3.7, 35]}, "conductivity_over_relaxation_time_by_axis_1e18_per_ohm_m_s": {"a": {"300 K": [0.049, 0.49, 4.8, 45], "600 K": [0.047, 0.47, 4.7, 44], "900 K": [0.045, 0.45, 4.5, 43]}, "c": {"300 K": [0.03, 0.29, 2.9, 23], "600 K": [0.026, 0.26, 2.6, 21], "900 K": [0.023, 0.23, 2.3, 19]}}, "fermi_level_above_the_conduction_band_bottom_eV": {"300 K": [-0.1, -0.05, 0.03, 0.19], "600 K": [-0.27, -0.15, -0.02, 0.18], "900 K": [-0.45, -0.27, -0.09, 0.15]}, "conductivity_mass_in_electron_masses": {"300 K": [0.66, 0.66, 0.67, 0.75], "600 K": [0.7, 0.7, 0.71, 0.78], "900 K": [0.75, 0.75, 0.75, 0.81]}, "seebeck_mass_in_electron_masses": {"300 K": [1.7, 1.7, 1.8, 1.8], "600 K": [1.8, 1.8, 1.8, 1.9], "900 K": [1.8, 1.8, 1.8, 1.9]}, "highest_power_factor_over_relaxation_time_1e10_W_per_m_K2_s": {"300 K": 15, "600 K": 40, "900 K": 72}, "doping_at_that_power_factor_per_cm3": {"300 K": 2e+20, "600 K": 6e+20, "900 K": 1e+21}, "seebeck_coefficient_at_that_power_factor_microvolt_per_K": {"300 K": -131, "600 K": -135, "900 K": -144}, "gap_of_these_bands_eV": 2.7}, "structure": {"cell": {"a": 3.76, "c": 19.697}, "sites": [["Na", "3a", 0, 0, 0], ["Sc", "3b", 0, 0, 0.5], ["S", "6c", 0, 0, 0.2391]], "relaxed_in": "r²SCAN", "starting_structure": "a calculated one from the Materials Project"}, "ground_state": {"method": "r²SCAN", "program": "dft", "energy_above_hull_meV_per_atom": 0, "magnetic_order": "none"}, "notes_on_the_results": {"notes": ["The bands are r²SCAN's, corrected by a fit to HSE06's own levels at 58 k-points. Near the edges the fit misses a point that is left out of it by about 1 meV, on average.", "The bands have a gap of 2.70 eV, against a gap of 2.03 eV in r²SCAN with spin–orbit coupling.", "Within 0.3 eV of their bottom, the conduction bands have minima at the zone-boundary point k = (0, 0.5, 1) (3 valleys). Here k is in the reciprocal axes of the conventional cell. Valleys with a barrier of under 15 meV between them count as one.", "The highest power factor is sought among the dopings of 10¹⁷ to 10²¹ per cm³ that give the coefficient the carriers' own sign, and leave the Fermi level within 0.5 eV of the gap. At 900 K it is still rising at one of those limits."]}, "run_times": {"this_property": ["r²SCAN+SOC single point with band energies, 4 runs (4 atoms, 108 k-points): from 10 s (bands at 10 k-points) to 18 s (bands at 70 k-points) on 4 vCPUs (Intel Xeon), summing to 50 s.", "r²SCAN+SOC single point with band energies (4 atoms, 108 k-points, bands at 161 k-points): 9 s on 16 vCPUs (Intel Xeon).", "Gaussian-process model of a hybrid's correction to the bands, 3 runs: 1 to 2 s each on 4 vCPUs (AMD EPYC), summing to 5 s.", "HSE06+SOC single point with band energies, 2 runs (4 atoms, 64 k-points, light settings): 52 s (bands at 28 k-points) and 52 s (bands at 20 k-points) on 16 vCPUs (Intel Xeon).", "BoltzTraP2, band interpolation and Boltzmann transport (4 atoms, 5 bands, 260 irreducible k-points): 8 s on 4 vCPUs (AMD EPYC).", "BoltzTraP2, band interpolation and search for valleys (4 atoms, 5 bands, 260 irreducible k-points): 5 s on 4 vCPUs (AMD EPYC).", "Together these used 35 vCPU-minutes."]}}